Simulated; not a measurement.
{"material": "ErBi on O-terminated diamond(110)", "family": "contacts to diamond", "design": {"semiconductor": "diamond", "face": "(110)", "contact": "ErBi", "termination": "O"}, "name": "ErBi on O-terminated diamond(110)", "semiconductor": "diamond", "semiconductor_face": "(110)", "contact": "ErBi", "contact_structure": "relaxed from COD 1539423", "contact_space_group": "Fm-3m", "spin": "none, so any magnetic order is left out", "terminating_element": "O", "segregated_element": null, "method": "Periodic cells of alternating semiconductor and contact, each with two interfaces and its own orientation of the contact, which takes the strain. The learned potential PET-MAD chose each cell's endings and arrangement. Our DFT code then relaxed all but the semiconductor's middle in r²SCAN (PAW, 480 eV). That build's own runs of the bulk crystals set its energies and levels against tables of the crystals' lattices, energies of formation and HSE06 band edges. A barrier joins r²SCAN's Fermi level to the bulk's HSE06 band edges through the electrostatic potential in that middle, with spin–orbit coupling in the valence edge. It and the interface energy are means of the cell's two interfaces. The interface energy is against the bulk semiconductor and the strained contact, whose strain energy is the learned potential's, at the chemical potentials given, which are in the middle of any range that is left free, and against the pure element for any added atoms. That with no reservoir has each cell at the potentials that favour it least, of those that the two crystals allow. A relaxation has settled once its forces are under 0.12 eV/Å and the next step promises under 0.03 eV, or once they are under 0.35 eV/Å and two steps have gained under 0.03 eV.", "check_against_measurements": {"summary": "This method failed its comparison with measurements on such contacts. Against published hole barriers of 38 contacts on bare or terminated diamond, it was 0.62 eV off (root mean square), and 0.31 eV too high on average. The difference between two contacts or terminations was 0.66 eV off, which ties with the 0.67 eV of predicting none. Compounds and interface energies are unchecked. That comparison came before terminated faces were made to keep their order, and a rerun of most of those cases was no better. The calculated gap is 5.30 eV, against a measured 5.47 (as quoted by Baumann and Nemanich, Journal of Applied Physics 83, 2072, 1998). So these values are this method's, and aren't known to be a real contact's.", "properties": {}}, "notes": ["with one cell, the barrier is that of the arrangement found, and another search could give a different one", "the 4f electrons of Er are held in the core, as for a trivalent atom", "every interface is clean and at 0 K; the search lets the outer 3 to 4 Å of each crystal mix, which for a reactive metal can take up most or all of the contact, as that may be only 11 Å thick", "the search is short and can miss the lowest arrangement, and the barriers have no image lowering or band bending", "the k-mesh is shifted to leave out the zone's centre, so states at a band's very edge aren't sampled; a negative barrier means that the Fermi level lies in the band, and its size is rough", "VASP supplied the band edges' small steps from the k-mesh to the true extrema, and the spin–orbit shift", "the learned potential was given Y in place of Er", "each face has one terminating atom for each of its outer atoms, and the search favoured arrangements that keep that layer on it under the contact"], "caution": "Some of these results are doubtful; see the notes after them.", "electron_barrier_eV": 3.11, "hole_barrier_eV": 2.19, "hse06_band_gap_eV": 5.3, "interface_energy_J_per_m2": null, "interface_energy_with_no_reservoir_J_per_m2": null, "values_are": "means over the cells", "cells_without_a_result": 0, "barrier_standard_error_eV": 0.79, "barrier_standard_error_is": "from the difference between a cell's two interfaces", "chemical_potentials_against_the_elements_eV": {"C": 0.0, "Er": -1.04, "Bi": -1.04}, "cells": [{"contact_face": "(110)", "contact_strains_percent": [-1.4, -1.4], "area_angstrom2": 26.9, "formula": "C84Bi4Er6O12", "electron_barrier_eV": 3.11, "hole_barrier_eV": 2.19, "interface_energy_J_per_m2": null, "rough_electron_barriers_at_the_semiconductors_upper_and_lower_faces_from_the_field_in_its_middle_eV": [2.31, 3.9], "k_mesh": [6, 4, 1], "largest_force_eV_per_angstrom": 0.2, "relaxation_settled": true, "thickest_mixed_layer_angstrom": 0.0, "contact_atoms": 10, "contact_atoms_over_3.6_angstrom_from_the_semiconductors": 7, "structure_from_the_learned_potential": {"lattice_angstrom": [[2.518, 3.561, 0.0], [-5.035, 3.561, 0.0], [0.94, 0.491, 33.006]], "species": ["Bi", "O", "Er", "Er", "O", "O", "O", "O", "O", "C", "C", "C", "C", "C", "C", "C", "C", "C", "C", "C", "C", "C", "C", "C", "C", "C", "C", "C", "C", "C", "C", "C", "C", "C", "C", "C", "C", "C", "C", "C", "C", "C", "C", "C", "C", "C", "C", "C", "C", "C", "C", "C", "C", "C", "C", "C", "C", "C", "C", "C", "C", "C", "C", "C", "C", "C", "C", "C", "C", "C", "C", "C", "C", "C", "C", "C", "C", "C", "C", "C", "C", "C", "C", "C", "C", "C", "C", "C", "C", "C", "C", "C", "C", "O", "O", "O", "O", "O", "O", "Er", "Bi", "Er", "Er", "Bi", "Er", "Bi"], "cartesian_positions_angstrom": [[1.041, 0.596, -13.135], [-0.038, 4.053, -12.149], [-1.729, 2.601, -11.06], [1.604, 2.828, -10.764], [-1.02, 1.121, -9.646], [-3.834, 4.768, -9.537], [-2.227, 6.146, -9.066], [-0.248, 3.294, -9.618], [-2.535, 2.807, -9.236], [-1.205, 0.809, -8.303], [-3.778, 4.424, -8.208], [-0.066, 3.686, -8.326], [-2.442, 7.031, -8.078], [-2.518, 3.577, -8.154], [-1.299, 4.429, -7.973], [-1.241, 1.783, -7.004], [1.258, 1.806, -6.965], [-2.511, 6.228, -6.84], [-0.008, 2.668, -6.989], [-2.507, 2.662, -6.902], [-1.26, 5.353, -6.863], [-1.255, 0.888, -5.697], [2.515, 3.564, -5.634], [-3.785, 4.454, -5.677], [-2.514, 3.559, -5.655], [0.004, 3.56, -5.694], [-1.248, 4.448, -5.625], [-2.519, 6.232, -4.39], [-1.262, 1.782, -4.422], [0.002, 2.667, -4.424], [1.259, 1.781, -4.414], [-2.518, 2.673, -4.4], [-1.255, 5.341, -4.384], [-2.518, 3.561, -3.147], [-1.259, 4.451, -3.147], [-2.518, 7.121, -3.147], [-3.777, 4.451, -3.147], [0.0, 3.561, -3.147], [-1.259, 0.89, -3.147], [-1.259, 5.341, -1.888], [-2.518, 2.67, -1.888], [-3.777, 5.341, -1.888], [-2.518, 6.231, -1.888], [-1.259, 1.78, -1.888], [0.0, 2.67, -1.888], [-2.518, 3.561, -0.629], [-1.259, 4.451, -0.629], [-2.518, 7.121, -0.629], [-3.777, 4.451, -0.629], [0.0, 3.561, -0.629], [1.259, 4.451, -0.629], [-1.259, 5.341, 0.629], [-2.518, 2.67, 0.629], [-3.777, 5.341, 0.629], [-2.518, 6.231, 0.629], [-1.259, 1.78, 0.629], [0.0, 2.67, 0.629], [-2.518, 3.561, 1.888], [-1.259, 4.451, 1.888], [-2.518, 7.121, 1.888], [-3.777, 4.451, 1.888], [0.0, 3.561, 1.888], [1.259, 4.451, 1.888], [-1.259, 5.341, 3.147], [-2.518, 2.67, 3.147], [-3.777, 5.341, 3.147], [-2.518, 6.231, 3.147], [-1.259, 1.78, 3.147], [0.0, 2.67, 3.147], [1.254, 4.453, 4.376], [0.002, 3.56, 4.395], [2.518, 3.558, 4.401], [-3.777, 4.449, 4.414], [-2.524, 3.567, 4.423], [-1.258, 4.448, 4.422], [-1.275, 1.789, 5.6], [-0.008, 2.66, 5.639], [-2.51, 6.224, 5.667], [-3.765, 5.334, 5.68], [-2.523, 2.677, 5.69], [-1.262, 5.346, 5.703], [1.252, 4.448, 6.772], [-0.013, 0.03, 6.865], [-0.016, 3.557, 6.883], [-3.764, 4.447, 6.979], [-1.259, 4.44, 6.987], [-2.492, 3.542, 7.023], [-1.158, 1.645, 8.018], [-0.061, 2.613, 8.079], [-2.876, 6.576, 8.203], [1.179, 1.868, 8.2], [-2.346, 2.517, 8.292], [-0.993, 5.203, 8.32], [1.675, 4.145, 8.915], [-1.885, 6.048, 8.963], [-0.159, 3.109, 9.41], [-3.826, 4.928, 9.458], [-0.649, 4.418, 9.5], [-2.348, 2.935, 9.591], [-2.485, 4.495, 10.843], [-4.014, 2.972, 13.201], [-1.524, 1.186, 14.133], [-2.735, 4.729, 15.474], [-0.146, 2.87, 16.265], [-1.028, 0.596, 18.896], [-3.264, 2.462, 17.682]]}, "structure_relaxed_in_r2scan": {"lattice_angstrom": [[2.518, 3.561, 0.0], [-5.035, 3.561, 0.0], [-1.218, -0.21, 32.892]], "species": ["Bi", "O", "Er", "Er", "O", "O", "O", "O", "O", "C", "C", "C", "C", "C", "C", "C", "C", "C", "C", "C", "C", "C", "C", "C", "C", "C", "C", "C", "C", "C", "C", "C", "C", "C", "C", "C", "C", "C", "C", "C", "C", "C", "C", "C", "C", "C", "C", "C", "C", "C", "C", "C", "C", "C", "C", "C", "C", "C", "C", "C", "C", "C", "C", "C", "C", "C", "C", "C", "C", "C", "C", "C", "C", "C", "C", "C", "C", "C", "C", "C", "C", "C", "C", "C", "C", "C", "C", "C", "C", "C", "C", "C", "C", "O", "O", "O", "O", "O", "O", "Er", "Bi", "Er", "Er", "Bi", "Er", "Bi"], "cartesian_positions_angstrom": [[1.254, 0.5, -13.05], [0.273, 3.864, -12.066], [-1.55, 2.591, -11.061], [1.792, 2.815, -10.629], [-1.017, 1.119, -9.635], [-3.86, 4.764, -9.524], [-1.943, 5.796, -8.93], [-0.15, 3.262, -9.62], [-2.418, 2.974, -9.346], [-1.19, 0.766, -8.334], [-3.795, 4.377, -8.214], [-0.077, 3.711, -8.357], [-2.402, 6.95, -8.053], [-2.502, 3.594, -8.162], [-1.381, 4.609, -8.08], [-1.229, 1.77, -7.011], [1.234, 1.794, -6.966], [-2.52, 6.208, -6.812], [-0.027, 2.693, -7.009], [-2.498, 2.659, -6.929], [-1.26, 5.352, -6.823], [-1.256, 0.887, -5.698], [2.506, 3.563, -5.63], [-3.79, 4.449, -5.68], [-2.508, 3.557, -5.665], [-0.001, 3.56, -5.696], [-1.248, 4.444, -5.629], [-2.522, 6.234, -4.388], [-1.26, 1.781, -4.425], [0.002, 2.668, -4.422], [1.258, 1.779, -4.413], [-2.515, 2.672, -4.404], [-1.255, 5.341, -4.387], [-2.518, 3.561, -3.147], [-1.259, 4.451, -3.147], [-2.518, 7.121, -3.147], [-3.777, 4.451, -3.147], [0.0, 3.561, -3.147], [-1.259, 0.89, -3.147], [-1.259, 5.341, -1.888], [-2.518, 2.67, -1.888], [-3.777, 5.341, -1.888], [-2.518, 6.231, -1.888], [-1.259, 1.78, -1.888], [0.0, 2.67, -1.888], [-2.518, 3.561, -0.629], [-1.259, 4.451, -0.629], [-2.518, 7.121, -0.629], [-3.777, 4.451, -0.629], [0.0, 3.561, -0.629], [1.259, 4.451, -0.629], [-1.259, 5.341, 0.629], [-2.518, 2.67, 0.629], [-3.777, 5.341, 0.629], [-2.518, 6.231, 0.629], [-1.259, 1.78, 0.629], [0.0, 2.67, 0.629], [-2.518, 3.561, 1.888], [-1.259, 4.451, 1.888], [-2.518, 7.121, 1.888], [-3.777, 4.451, 1.888], [0.0, 3.561, 1.888], [1.259, 4.451, 1.888], [-1.259, 5.341, 3.147], [-2.518, 2.67, 3.147], [-3.777, 5.341, 3.147], [-2.518, 6.231, 3.147], [-1.259, 1.78, 3.147], [0.0, 2.67, 3.147], [1.258, 4.454, 4.378], [0.002, 3.565, 4.394], [2.521, 3.559, 4.4], [-3.778, 4.455, 4.416], [-2.524, 3.57, 4.42], [-1.259, 4.455, 4.426], [-1.272, 1.792, 5.601], [-0.008, 2.667, 5.644], [-2.512, 6.226, 5.668], [-3.767, 5.338, 5.683], [-2.522, 2.681, 5.689], [-1.261, 5.351, 5.702], [1.254, 4.452, 6.776], [-0.006, 0.032, 6.869], [-0.017, 3.566, 6.888], [-3.764, 4.458, 6.983], [-1.264, 4.448, 6.984], [-2.498, 3.548, 7.008], [-1.155, 1.656, 8.014], [-0.061, 2.623, 8.09], [-2.869, 6.584, 8.211], [1.183, 1.881, 8.213], [-2.356, 2.529, 8.275], [-1.001, 5.208, 8.323], [1.686, 4.164, 8.923], [-1.885, 6.051, 8.979], [-0.15, 3.117, 9.421], [-3.819, 4.956, 9.475], [-0.63, 4.439, 9.498], [-2.345, 2.991, 9.537], [-2.452, 4.518, 10.835], [-3.681, 2.826, 13.177], [-1.143, 1.073, 13.62], [-2.379, 4.631, 15.539], [0.151, 2.832, 15.65], [-2.898, -0.298, 18.914], [-3.281, 2.622, 17.734]]}}], "notes_on_the_results": {"why_null": "Values of interface_energy_J_per_m2 and interface_energy_with_no_reservoir_J_per_m2 that aren't known to be sound are left out.", "notes": ["in cell 1 some or most of the terminating atoms have left the carbon, so the face is no longer as it's named", "the search could add or remove atoms at the chemical potentials given, as if from a reservoir", "the bulk lattices, and any relaxation that isn't's, with its printed forces, are from older builds, which hold a lanthanide's 4f shell in the core by other PAW files: pslibrary's, with an added f projector"]}, "run_times": ["structure search with the learned potential PET-MAD (106 atoms): 772 s on 16 vCPUs (AMD EPYC).", "r²SCAN relaxation in our DFT code (106 atoms): 186 s on 16 vCPUs (Intel Xeon).", "r²SCAN single point of a contact's cell in our DFT code (106 atoms): 35 s on 16 vCPUs (AMD EPYC).", "r²SCAN single point of the bulk semiconductor in our DFT code (2 atoms): 3 s on 16 vCPUs (AMD EPYC).", "r²SCAN single points of the bulk references in our DFT code, 5 runs (2 atoms): 3 to 8 s each on 8 vCPUs (AMD EPYC, Intel Xeon)."]}